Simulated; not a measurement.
{"formula": "RbKF3", "space_group": "Imma", "property": "magnetic ground state among collinear orders", "method": {"name": "r²SCAN", "program": "dft", "known_error": "On insulators without a U in our tests, it told rightly whether a magnet has a net moment or is an antiferromagnet in 124 of 135, missed measured ordered moments by 0.4 μB on average, and gave an order to 9 of 22 that really have none. Its competing phases and elements may have used any of our builds. Put on one zero, their energies agreed within 0.13 meV per atom in nine of ten, but about one magnetic run in fifty ended in another state."}, "notes": ["The moments are spins alone, and a site's is that within a sphere whose radius is about 0.4 of its atom's shortest bond.", "A label such as F2 counts that element's sites, in the structure's order.", "Where the moments lie on non-metals, the gap in r²SCAN can be far narrower than a hybrid functional's."], "caution": "Some of these results are doubtful; see the notes after them.", "structure": {"cell": {"a": 5.374, "b": 10.407, "c": 7.65}, "sites": [["Rb", "4a", 0, 0, 0], ["K", "4e", 0, 0.25, 0.4263], ["F", "4e", 0, 0.25, 0.0925], ["F", "8h", 0, 0.0246, 0.6234]], "relaxed_in": "r²SCAN", "starting_structure": "a calculated one from the Alexandria database"}, "values": {"magnetic_order": "ferromagnetic", "kind_of_order_is_decided_in_this_method": false, "net_moment_μB_per_formula_unit": 1.0, "magnetisation_T": 0.11, "site_moments_μB": {"F2": 0.48}, "list_of_orders": [{"order": "spins opposed in half of the F2–F2 pairs at 3.31 Å, 3/5 at 4.70 Å and all at 5.37 Å", "energy_meV_per_magnetic_atom": -0.3}, {"order": "spins opposed in half of the F2–F2 pairs at 3.31 Å, 2/5 at 4.70 Å and all at 5.37 Å", "energy_meV_per_magnetic_atom": -0.3}, {"order": "spins opposed in half of the F2–F2 pairs at 3.31 Å, half at 4.70 Å and none at 5.37 Å", "energy_meV_per_magnetic_atom": -0.2}, {"order": "spins opposed in none of the F2–F2 pairs at 3.31 Å, 1/5 at 4.70 Å and none at 5.37 Å", "energy_meV_per_magnetic_atom": 0.0}, {"order": "parallel spins", "energy_meV_per_magnetic_atom": 0}]}, "ground_state": {"method": "r²SCAN", "program": "dft", "energy_above_hull_meV_per_atom": 35}, "notes_on_the_results": {"notes": ["By their coarse meshes of k-points, the list's energies can be several meV off.", "The lowest orders that were compared lie within 1 meV per magnetic atom of each other, so in this method the crystal would order only below about 10 K, if at all, unless other pairs of spins couple more strongly.", "The magnetic order is undecided, since the lowest states are too close to rank with confidence. One of them has opposed spins and no net moment, and the values are for another.", "No state is clearly lower than this one, of those found from 17 collinear starts. The list's distances and energies, per magnetic atom, are from rougher runs with fewer k-points, on the structure relaxed from parallel spins. With the full k-points, and relaxed only where that promised a gain, the best other state lies 0.3 meV per magnetic atom lower. That is so slight that parallel spins are shown by convention. The gap depends on the order: in r²SCAN and on the same k-points, another state, with opposed spins and no net moment, has a gap that is 0.06 eV wider. The list leaves out further states, from 0.0 up. The atoms that count as magnetic here are 2/3 of the F."]}}